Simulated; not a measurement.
{"material": "amorphous Ca₀.₇Ga₀.₃O₀.₉₉N₀.₁₁ on Ge", "family": "amorphous insulators on silicon, germanium and other cubic channels", "design": {"channel": "Ge", "host": "Ca", "guest": "Ga", "share": 0.3, "nitrogen": 0.1}, "what": "one periodic stack of amorphous Ca₀.₇Ga₀.₃O₀.₉₉N₀.₁₁ and Ge(001), with two interfaces", "formula": "Ca49Ga21Ge88N9O83", "method": "A stack is periodic, with two abrupt interfaces on Ge(001), and has no native oxide, interlayer, hydrogen or fixed charge. The insulator has just enough extra anions to take the electrons of the faces' cut bonds. The insulator was melted and quenched between the faces by the learned potential PET-MAD, with every mass set to 25 u, under restraints that keep the channel whole, its back bonds free of anions, the anions apart and the film unpolarised. Then r²SCAN relaxed it for up to about eight steps at one k-point, with the channel's inner planes held, and lined up the two sides by the potentials at their atoms. The insulator's edges are medians over 6 cells of the glass alone, which PET-MAD quenched and r²SCAN relaxed. They are from PBE0 with 1/ε∞ of exact exchange, in one snapshot of PET-MAD's zero-point and 300 K vibrations. The channel's edges are HSE06's at r²SCAN's lattice, with the valence edge raised as spin–orbit coupling raises r²SCAN's. The code is our DFT code, but for the channel's lattice and spin–orbit shift and the glass's ε∞, which are VASP's.", "check_against_measurements": {"summary": "This method failed its check, against internal photoemission from one group on 12 channels and photoemission from seven groups on silicon. Between channels, a change in the insulator's conduction edge over the channel's valence edge was 0.68 eV off (root mean square), where 0.5 was allowed and predicting no change gives 0.70. A change of insulator was 0.69 eV off for electrons, against 0.64, and 0.87 for holes, against 0.92. Without silica, both were about twice as far off as predicting no change. Against internal photoemission, the conduction edges of insulators other than silica lay 0.5 eV too low on silicon, on average, and 0.5 eV too high on germanium. Barriers for holes were 0.7 eV too high on average, and Al₂O₃'s and HfO₂'s on silicon 0.9 to 2.3 eV too high. Nine of the alloy channels weren't compared, SiGe among them. The channel's gap, which the barrier for electrons subtracts, is unchecked, as are the density, the permittivity and the bonds.", "properties": {}}, "caveats": ["The potential feels no long-range field, and it sets where the ions near the interface end up, and so the interface's dipole. Melting eight pairs again in r²SCAN moved their mean barriers by up to 0.7 eV, and the standard errors leave that out.", "A stack has a gap if r²SCAN gives it over 0.3 eV at its one k-point. The others are averaged in, and the mean is unsound if they are the majority.", "By our own rule, a cell is partly crystallised if its cations' strongest Bragg peak is over half a perfect crystal's. Glassy ones have 0.15 to 0.4 of it, and some lie between.", "The hybrid's gaps of these glasses can miss those of real films by about 2 eV either way. Silica's is 9.9 eV against a measured 8.9 (Afanas'ev and Stesmans, 2000)."], "this_stack": {"electron_barrier_ev": 1.887, "hole_barrier_ev": 1.836, "r2scan_gap_at_one_k_point_ev": 0.914}, "mean_of_all_stacks": {"electron_barrier_ev": 1.642, "hole_barrier_ev": 2.074, "percent_with_a_gap": 80.0}, "partly_crystallised": false, "strongest_bragg_peak_of_the_cations": 0.164, "mean_atom_of_the_channel_faces": {"bonds_to_insulator_anions": 2.062, "bonds_to_insulator_cations": 0.0, "bonds_along_the_face": 0.0, "share_with_under_four_bonds": 0.0}, "largest_force_left_ev_angstrom": 0.208, "quench_ps": 13.8, "structure_from_learned_potential": {"lattice_angstrom": [[11.361, 0.0, 0.0], [0.0, 11.361, 0.0], [0.0, 0.0, 35.683]], "sites_fractional": [["Ge", 0.0356, 0.0134, 0.4001], ["Ge", 0.2519, 0.2421, 0.3913], ["Ge", 0.0144, 0.5216, 0.3994], ["Ge", 0.2451, 0.722, 0.4016], ["Ge", 0.4944, 0.0279, 0.4008], ["Ge", 0.7224, 0.2368, 0.4032], ["Ge", 0.5152, 0.5156, 0.3921], ["Ge", 0.7378, 0.728, 0.3978], ["Ge", 0.1261, 0.3838, 0.3592], ["Ge", 0.3786, 0.1245, 0.3525], ["Ge", 0.1368, 0.8693, 0.3603], ["Ge", 0.3732, 0.6258, 0.3556], ["Ge", 0.6312, 0.3714, 0.3569], ["Ge", 0.8749, 0.1226, 0.3654], ["Ge", 0.6192, 0.8808, 0.3644], ["Ge", 0.8755, 0.6234, 0.3566], ["Ge", 0.9967, 0.251, 0.3218], ["Ge", 0.2496, 0.9958, 0.3176], ["Ge", 0.003, 0.7529, 0.3194], ["Ge", 0.2499, 0.4997, 0.3174], ["Ge", 0.5032, 0.2535, 0.3168], ["Ge", 0.75, 0.0, 0.3223], ["Ge", 0.5021, 0.7567, 0.3198], ["Ge", 0.7522, 0.4988, 0.3175], ["Ge", 0.125, 0.125, 0.2786], ["Ge", 0.375, 0.375, 0.2786], ["Ge", 0.125, 0.625, 0.2786], ["Ge", 0.375, 0.875, 0.2786], ["Ge", 0.625, 0.125, 0.2786], ["Ge", 0.875, 0.375, 0.2786], ["Ge", 0.625, 0.625, 0.2786], ["Ge", 0.875, 0.875, 0.2786], ["Ge", 0.0, 0.0, 0.2388], ["Ge", 0.25, 0.25, 0.2388], ["Ge", 0.0, 0.5, 0.2388], ["Ge", 0.25, 0.75, 0.2388], ["Ge", 0.5, 0.0, 0.2388], ["Ge", 0.75, 0.25, 0.2388], ["Ge", 0.5, 0.5, 0.2388], ["Ge", 0.75, 0.75, 0.2388], ["Ge", 0.125, 0.375, 0.199], ["Ge", 0.375, 0.125, 0.199], ["Ge", 0.125, 0.875, 0.199], ["Ge", 0.375, 0.625, 0.199], ["Ge", 0.625, 0.375, 0.199], ["Ge", 0.875, 0.125, 0.199], ["Ge", 0.625, 0.875, 0.199], ["Ge", 0.875, 0.625, 0.199], ["Ge", 0.0, 0.25, 0.1592], ["Ge", 0.25, 0.0, 0.1592], ["Ge", 0.0, 0.75, 0.1592], ["Ge", 0.25, 0.5, 0.1592], ["Ge", 0.5, 0.25, 0.1592], ["Ge", 0.75, 0.0, 0.1592], ["Ge", 0.5, 0.75, 0.1592], ["Ge", 0.75, 0.5, 0.1592], ["Ge", 0.125, 0.125, 0.1194], ["Ge", 0.375, 0.375, 0.1194], ["Ge", 0.125, 0.625, 0.1194], ["Ge", 0.375, 0.875, 0.1194], ["Ge", 0.625, 0.125, 0.1194], ["Ge", 0.875, 0.375, 0.1194], ["Ge", 0.625, 0.625, 0.1194], ["Ge", 0.875, 0.875, 0.1194], ["Ge", 0.006, 0.9941, 0.0777], ["Ge", 0.2547, 0.2495, 0.077], ["Ge", 0.007, 0.4965, 0.0792], ["Ge", 0.2485, 0.7553, 0.078], ["Ge", 0.5001, 0.0001, 0.0793], ["Ge", 0.7518, 0.2496, 0.0811], ["Ge", 0.5034, 0.4999, 0.078], ["Ge", 0.7594, 0.7447, 0.0773], ["Ge", 0.1305, 0.3766, 0.0367], ["Ge", 0.3821, 0.1238, 0.0366], ["Ge", 0.139, 0.8859, 0.0335], ["Ge", 0.3811, 0.6339, 0.0394], ["Ge", 0.6399, 0.3765, 0.0397], ["Ge", 0.8798, 0.1294, 0.0424], ["Ge", 0.6334, 0.8802, 0.0405], ["Ge", 0.904, 0.6299, 0.0369], ["Ge", 0.9853, 0.2592, 0.9993], ["Ge", 0.2755, 0.0097, 0.985], ["Ge", 0.0555, 0.7258, 0.9905], ["Ge", 0.2413, 0.5274, 0.9992], ["Ge", 0.5425, 0.2282, 0.9997], ["Ge", 0.7425, 0.0236, 0.0024], ["Ge", 0.491, 0.7805, 0.0], ["Ge", 0.7952, 0.4782, 0.0026], ["O", 0.1465, 0.295, 0.4899], ["O", 0.3206, 0.4934, 0.6861], ["Ga", 0.4912, 0.6266, 0.7186], ["N", 0.759, 0.201, 0.585], ["O", 0.93, 0.9323, 0.6338], ["O", 0.6497, 0.9608, 0.7547], ["Ga", 0.922, 0.206, 0.5862], ["O", 0.7227, 0.3143, 0.4462], ["O", 0.3948, 0.9055, 0.8858], ["O", 0.2392, 0.2996, 0.5746], ["O", 0.4351, 0.107, 0.5996], ["Ca", 0.3745, 0.5759, 0.8207], ["Ca", 0.1054, 0.7712, 0.7949], ["O", 0.8625, 0.0492, 0.7104], ["O", 0.3178, 0.7312, 0.444], ["Ca", 0.7475, 0.6792, 0.8018], ["Ca", 0.5729, 0.4945, 0.5463], ["Ca", 0.4232, 0.2521, 0.5514], ["Ca", 0.0583, 0.796, 0.6172], ["Ca", 0.7462, 0.2493, 0.517], ["Ca", 0.6144, 0.4693, 0.7697], ["O", 0.0681, 0.5276, 0.7141], ["Ca", 0.47, 0.5275, 0.6346], ["Ca", 0.0098, 0.008, 0.8421], ["O", 0.1123, 0.6394, 0.4167], ["Ca", 0.9886, 0.4272, 0.5058], ["O", 0.7764, 0.446, 0.5152], ["Ca", 0.7532, 0.1209, 0.9089], ["O", 0.8153, 0.7302, 0.4399], ["Ca", 0.5376, 0.5084, 0.9504], ["Ca", 0.4863, 0.6587, 0.4658], ["O", 0.869, 0.0886, 0.8072], ["Ga", 0.298, 0.8128, 0.8556], ["O", 0.3279, 0.8581, 0.8043], ["O", 0.6513, 0.132, 0.9788], ["O", 0.5697, 0.6288, 0.8293], ["O", 0.5983, 0.4436, 0.8967], ["Ca", 0.485, 0.858, 0.756], ["O", 0.5985, 0.1412, 0.4159], ["O", 0.9277, 0.7276, 0.8359], ["Ca", 0.2024, 0.1096, 0.4646], ["N", 0.851, 0.68, 0.68], ["O", 0.9832, 0.7848, 0.7457], ["Ga", 0.3086, 0.0215, 0.7974], ["O", 0.9669, 0.6529, 0.5093], ["O", 0.1408, 0.8601, 0.8572], ["O", 0.9554, 0.4726, 0.4415], ["Ca", 0.3214, 0.7878, 0.9342], ["Ga", 0.1078, 0.2768, 0.6565], ["O", 0.6516, 0.1615, 0.8569], ["O", 0.4898, 0.2651, 0.6804], ["N", 0.0781, 0.4292, 0.6363], ["O", 0.6936, 0.8061, 0.5798], ["Ca", 0.8117, 0.4755, 0.9036], ["Ga", 0.0713, 0.6577, 0.5496], ["O", 0.6277, 0.2871, 0.7419], ["O", 0.3033, 0.3175, 0.8976], ["N", 0.3205, 0.6635, 0.8788], ["O", 0.1699, 0.585, 0.8016], ["Ca", 0.7716, 0.8248, 0.6369], ["O", 0.8533, 0.2811, 0.893], ["O", 0.0453, 0.9613, 0.4463], ["O", 0.5643, 0.1759, 0.5111], ["Ga", 0.7397, 0.6068, 0.7108], ["O", 0.2724, 0.1019, 0.5257], ["O", 0.3966, 0.8979, 0.983], ["Ga", 0.4106, 0.2233, 0.6332], ["O", 0.0345, 0.4998, 0.8862], ["O", 0.5048, 0.2979, 0.9561], ["Ca", 0.0372, 0.019, 0.6757], ["O", 0.8852, 0.9496, 0.8879], ["Ca", 0.2698, 0.0674, 0.8916], ["Ca", 0.9937, 0.9755, 0.9423], ["O", 0.3244, 0.4492, 0.9633], ["Ga", 0.1709, 0.5436, 0.6643], ["Ca", 0.7685, 0.5183, 0.458], ["O", 0.1217, 0.4997, 0.5463], ["O", 0.3054, 0.1381, 0.9537], ["O", 0.4054, 0.7575, 0.7051], ["O", 0.6058, 0.6683, 0.5154], ["O", 0.4282, 0.5587, 0.7602], ["O", 0.624, 0.6195, 0.4142], ["Ca", 0.9984, 0.7643, 0.4602], ["Ga", 0.1722, 0.4386, 0.5916], ["O", 0.0562, 0.2226, 0.704], ["O", 0.3206, 0.2642, 0.4351], ["O", 0.9736, 0.771, 0.9502], ["Ga", 0.0055, 0.6855, 0.7047], ["Ca", 0.2499, 0.1115, 0.7207], ["O", 0.4647, 0.646, 0.5798], ["O", 0.3523, 0.1446, 0.8297], ["Ga", 0.3058, 0.6957, 0.5899], ["Ca", 0.9902, 0.5107, 0.8226], ["O", 0.6915, 0.8438, 0.8372], ["Ga", 0.5574, 0.7621, 0.5567], ["Ca", 0.97, 0.13, 0.7573], ["Ca", 0.556, 0.7614, 0.8778], ["O", 0.2158, 0.951, 0.688], ["N", 0.1853, 0.77, 0.5627], ["N", 0.1693, 0.6343, 0.9681], ["Ca", 0.4939, 0.2671, 0.871], ["N", 0.27, 0.234, 0.6612], ["Ca", 0.8071, 0.8713, 0.7289], ["Ca", 0.9457, 0.3923, 0.733], ["Ga", 0.6209, 0.3588, 0.6946], ["O", 0.3061, 0.3079, 0.7466], ["O", 0.6362, 0.7045, 0.742], ["N", 0.5977, 0.5243, 0.6915], ["O", 0.105, 0.1533, 0.8681], ["Ca", 0.7676, 0.7507, 0.9567], ["O", 0.8923, 0.3744, 0.9792], ["O", 0.9963, 0.3282, 0.7915], ["O", 0.4396, 0.4052, 0.5096], ["Ca", 0.8003, 0.6449, 0.548], ["Ga", 0.6156, 0.4869, 0.8487], ["Ca", 0.1679, 0.241, 0.8162], ["Ca", 0.8181, 0.1116, 0.6521], ["Ca", 0.8193, 0.2678, 0.8317], ["Ca", 0.6893, 0.0213, 0.8134], ["O", 0.7324, 0.5452, 0.9627], ["Ca", 0.8849, 0.5291, 0.6319], ["O", 0.456, 0.4789, 0.4361], ["O", 0.7987, 0.9586, 0.9618], ["O", 0.4768, 0.9002, 0.5496], ["N", 0.1388, 0.7061, 0.671], ["Ga", 0.8203, 0.816, 0.8668], ["O", 0.1541, 0.0653, 0.7827], ["O", 0.7722, 0.4762, 0.8337], ["O", 0.1375, 0.1368, 0.4048], ["Ca", 0.2818, 0.4267, 0.4748], ["Ga", 0.344, 0.2921, 0.9462], ["O", 0.0225, 0.1753, 0.96], ["Ca", 0.4618, 0.2354, 0.7791], ["O", 0.5127, 0.3434, 0.6053], ["Ga", 0.6856, 0.3322, 0.6102], ["Ga", 0.2749, 0.806, 0.6756], ["Ga", 0.1614, 0.2267, 0.5363], ["O", 0.2766, 0.549, 0.613], ["Ca", 0.2361, 0.5077, 0.748], ["Ca", 0.4597, 0.0179, 0.5016], ["O", 0.512, 0.388, 0.8208], ["Ca", 0.2282, 0.5086, 0.9061], ["O", 0.7574, 0.7036, 0.8985], ["O", 0.736, 0.3099, 0.6611], ["O", 0.3289, 0.8162, 0.6256], ["O", 0.8015, 0.5222, 0.7516], ["Ga", 0.3407, 0.3347, 0.6966], ["Ca", 0.6278, 0.0896, 0.7112], ["Ca", 0.3075, 0.9576, 0.5797], ["O", 0.5285, 0.7193, 0.9551], ["O", 0.4073, 0.0512, 0.7561], ["O", 0.7142, 0.4879, 0.597], ["O", 0.1944, 0.9444, 0.9465], ["Ca", 0.6082, 0.012, 0.5935], ["O", 0.4118, 0.0045, 0.4413], ["O", 0.9512, 0.6559, 0.5889], ["Ca", 0.0456, 0.708, 0.8898], ["Ca", 0.5148, 0.2901, 0.4604], ["Ca", 0.0376, 0.2886, 0.9064], ["O", 0.9949, 0.2305, 0.5423], ["O", 0.6647, 0.9934, 0.6535], ["O", 0.0082, 0.1744, 0.6276]]}, "structure_after_r2scan": {"lattice_angstrom": [[11.361, 0.0, 0.0], [0.0, 11.361, 0.0], [0.0, 0.0, 35.683]], "sites_fractional": [["Ge", 0.0218, 0.0135, 0.3991], ["Ge", 0.2476, 0.2307, 0.3951], ["Ge", 0.0059, 0.5191, 0.3997], ["Ge", 0.2303, 0.7234, 0.4007], ["Ge", 0.5159, 0.0104, 0.4], ["Ge", 0.7131, 0.2396, 0.4032], ["Ge", 0.5055, 0.5199, 0.3926], ["Ge", 0.7363, 0.7266, 0.3945], ["Ge", 0.1279, 0.38, 0.3617], ["Ge", 0.3784, 0.1137, 0.357], ["Ge", 0.127, 0.8707, 0.3601], ["Ge", 0.366, 0.6288, 0.3557], ["Ge", 0.6214, 0.3733, 0.3574], ["Ge", 0.8689, 0.1276, 0.365], ["Ge", 0.6293, 0.8787, 0.3595], ["Ge", 0.8729, 0.6175, 0.3552], ["Ge", 0.9974, 0.2517, 0.3218], ["Ge", 0.2478, 0.9947, 0.3181], ["Ge", 0.9998, 0.75, 0.3186], ["Ge", 0.2473, 0.4974, 0.3177], ["Ge", 0.4972, 0.2473, 0.318], ["Ge", 0.7537, 0.0037, 0.3198], ["Ge", 0.5, 0.7547, 0.3189], ["Ge", 0.7472, 0.4947, 0.3169], ["Ge", 0.125, 0.125, 0.2786], ["Ge", 0.375, 0.375, 0.2786], ["Ge", 0.125, 0.625, 0.2786], ["Ge", 0.375, 0.875, 0.2786], ["Ge", 0.625, 0.125, 0.2786], ["Ge", 0.875, 0.375, 0.2786], ["Ge", 0.625, 0.625, 0.2786], ["Ge", 0.875, 0.875, 0.2786], ["Ge", 0.0, 0.0, 0.2388], ["Ge", 0.25, 0.25, 0.2388], ["Ge", 0.0, 0.5, 0.2388], ["Ge", 0.25, 0.75, 0.2388], ["Ge", 0.5, 0.0, 0.2388], ["Ge", 0.75, 0.25, 0.2388], ["Ge", 0.5, 0.5, 0.2388], ["Ge", 0.75, 0.75, 0.2388], ["Ge", 0.125, 0.375, 0.199], ["Ge", 0.375, 0.125, 0.199], ["Ge", 0.125, 0.875, 0.199], ["Ge", 0.375, 0.625, 0.199], ["Ge", 0.625, 0.375, 0.199], ["Ge", 0.875, 0.125, 0.199], ["Ge", 0.625, 0.875, 0.199], ["Ge", 0.875, 0.625, 0.199], ["Ge", 0.0, 0.25, 0.1592], ["Ge", 0.25, 0.0, 0.1592], ["Ge", 0.0, 0.75, 0.1592], ["Ge", 0.25, 0.5, 0.1592], ["Ge", 0.5, 0.25, 0.1592], ["Ge", 0.75, 0.0, 0.1592], ["Ge", 0.5, 0.75, 0.1592], ["Ge", 0.75, 0.5, 0.1592], ["Ge", 0.125, 0.125, 0.1194], ["Ge", 0.375, 0.375, 0.1194], ["Ge", 0.125, 0.625, 0.1194], ["Ge", 0.375, 0.875, 0.1194], ["Ge", 0.625, 0.125, 0.1194], ["Ge", 0.875, 0.375, 0.1194], ["Ge", 0.625, 0.625, 0.1194], ["Ge", 0.875, 0.875, 0.1194], ["Ge", 0.004, 0.9943, 0.0784], ["Ge", 0.2541, 0.249, 0.0778], ["Ge", 0.0044, 0.497, 0.0796], ["Ge", 0.245, 0.7568, 0.0787], ["Ge", 0.4975, 0.001, 0.0798], ["Ge", 0.7493, 0.2509, 0.0817], ["Ge", 0.502, 0.5002, 0.0789], ["Ge", 0.7577, 0.7451, 0.0781], ["Ge", 0.1258, 0.373, 0.0378], ["Ge", 0.376, 0.1211, 0.0366], ["Ge", 0.1314, 0.8834, 0.0331], ["Ge", 0.374, 0.63, 0.0413], ["Ge", 0.6346, 0.3758, 0.04], ["Ge", 0.8737, 0.1261, 0.0437], ["Ge", 0.6279, 0.8766, 0.0417], ["Ge", 0.8975, 0.6284, 0.0372], ["Ge", 0.9781, 0.2554, 0.001], ["Ge", 0.2664, 0.0042, 0.9857], ["Ge", 0.0461, 0.7226, 0.9907], ["Ge", 0.235, 0.5238, 0.0012], ["Ge", 0.5363, 0.2261, 0.0013], ["Ge", 0.7362, 0.02, 0.0039], ["Ge", 0.4808, 0.7774, 0.0027], ["Ge", 0.7884, 0.4774, 0.0029], ["O", 0.1172, 0.3226, 0.4928], ["O", 0.2783, 0.5054, 0.6917], ["Ga", 0.4055, 0.6077, 0.7107], ["N", 0.7198, 0.2144, 0.5844], ["O", 0.9003, 0.9469, 0.6277], ["O", 0.6089, 0.9779, 0.753], ["Ga", 0.8822, 0.2128, 0.5871], ["O", 0.7125, 0.3149, 0.4466], ["O", 0.3877, 0.9022, 0.8851], ["O", 0.2119, 0.315, 0.5782], ["O", 0.3922, 0.1141, 0.6005], ["Ca", 0.3454, 0.5811, 0.8221], ["Ca", 0.074, 0.77, 0.7959], ["O", 0.8561, 0.0399, 0.7088], ["O", 0.2964, 0.7416, 0.4438], ["Ca", 0.7532, 0.6797, 0.7944], ["Ca", 0.5421, 0.5148, 0.5389], ["Ca", 0.3923, 0.2565, 0.5508], ["Ca", 0.0264, 0.8033, 0.6171], ["Ca", 0.715, 0.2575, 0.5176], ["Ca", 0.5641, 0.4937, 0.7669], ["O", 0.0285, 0.5366, 0.7174], ["Ca", 0.4605, 0.5411, 0.6265], ["Ca", 0.9895, 0.015, 0.8417], ["O", 0.0998, 0.6395, 0.4168], ["Ca", 0.9572, 0.4425, 0.507], ["O", 0.736, 0.4593, 0.5138], ["Ca", 0.7375, 0.1158, 0.9076], ["O", 0.8031, 0.7362, 0.4382], ["Ca", 0.5295, 0.5051, 0.9506], ["Ca", 0.488, 0.7381, 0.4565], ["O", 0.8463, 0.0954, 0.807], ["Ga", 0.2804, 0.8188, 0.8556], ["O", 0.3112, 0.859, 0.8042], ["O", 0.6427, 0.1271, 0.9812], ["O", 0.5486, 0.6305, 0.8257], ["O", 0.5798, 0.4485, 0.8952], ["Ca", 0.4649, 0.8377, 0.7556], ["O", 0.5926, 0.1413, 0.4159], ["O", 0.9235, 0.7213, 0.8401], ["Ca", 0.1316, 0.1377, 0.4703], ["N", 0.8095, 0.6884, 0.6786], ["O", 0.9219, 0.7628, 0.7539], ["Ga", 0.2852, 0.0206, 0.7951], ["O", 0.9336, 0.6581, 0.5084], ["O", 0.1275, 0.8774, 0.8584], ["O", 0.9369, 0.4769, 0.441], ["Ca", 0.3223, 0.787, 0.9341], ["Ga", 0.0644, 0.2961, 0.659], ["O", 0.6315, 0.16, 0.8571], ["O", 0.4474, 0.2717, 0.6798], ["N", 0.0415, 0.4488, 0.6387], ["O", 0.6533, 0.8251, 0.5787], ["Ca", 0.7947, 0.4758, 0.903], ["Ga", 0.0334, 0.6645, 0.5503], ["O", 0.5821, 0.2989, 0.7411], ["O", 0.2942, 0.3138, 0.8996], ["N", 0.2805, 0.6686, 0.8798], ["O", 0.1419, 0.5875, 0.8058], ["Ca", 0.7415, 0.843, 0.6349], ["O", 0.8337, 0.2799, 0.8939], ["O", 0.0138, 0.9684, 0.4461], ["O", 0.5352, 0.1783, 0.5102], ["Ga", 0.6917, 0.6202, 0.7095], ["O", 0.2292, 0.1195, 0.526], ["O", 0.3901, 0.8954, 0.985], ["Ga", 0.362, 0.2364, 0.6319], ["O", 0.022, 0.4928, 0.8904], ["O", 0.4982, 0.2944, 0.9577], ["Ca", 0.0084, 0.0333, 0.6695], ["O", 0.8691, 0.9491, 0.8883], ["Ca", 0.2535, 0.0667, 0.8904], ["Ca", 0.9849, 0.9721, 0.9412], ["O", 0.3167, 0.4427, 0.9658], ["Ga", 0.1257, 0.5587, 0.6695], ["Ca", 0.7471, 0.5239, 0.4559], ["O", 0.0791, 0.5063, 0.5513], ["O", 0.2982, 0.1319, 0.9548], ["O", 0.3661, 0.7622, 0.7022], ["O", 0.5744, 0.696, 0.5114], ["O", 0.3785, 0.5783, 0.7605], ["O", 0.6138, 0.6289, 0.4116], ["Ca", 0.9847, 0.7675, 0.4603], ["Ga", 0.1434, 0.4544, 0.5959], ["O", 0.0151, 0.2432, 0.7064], ["O", 0.3035, 0.2492, 0.4411], ["O", 0.9652, 0.7672, 0.9503], ["Ga", 0.9565, 0.6905, 0.7076], ["Ca", 0.2097, 0.1215, 0.7217], ["O", 0.4287, 0.6661, 0.5759], ["O", 0.3283, 0.1415, 0.8288], ["Ga", 0.2695, 0.706, 0.5894], ["Ca", 0.972, 0.5101, 0.8284], ["O", 0.6933, 0.8439, 0.8319], ["Ga", 0.5193, 0.7833, 0.5533], ["Ca", 0.9443, 0.1293, 0.756], ["Ca", 0.5517, 0.7704, 0.8702], ["O", 0.1788, 0.9633, 0.6894], ["N", 0.1484, 0.7757, 0.5609], ["N", 0.1614, 0.6293, 0.9706], ["Ca", 0.478, 0.2722, 0.8703], ["N", 0.2256, 0.2474, 0.6623], ["Ca", 0.7633, 0.8809, 0.7287], ["Ca", 0.9049, 0.3995, 0.736], ["Ga", 0.5787, 0.368, 0.6943], ["O", 0.2744, 0.3122, 0.7484], ["O", 0.6268, 0.7243, 0.7449], ["N", 0.5462, 0.5348, 0.6919], ["O", 0.0865, 0.156, 0.8696], ["Ca", 0.7552, 0.7507, 0.9558], ["O", 0.8848, 0.3703, 0.9814], ["O", 0.9761, 0.337, 0.7938], ["O", 0.4141, 0.403, 0.5094], ["Ca", 0.7647, 0.673, 0.5452], ["Ga", 0.5995, 0.4926, 0.8467], ["Ca", 0.1447, 0.2406, 0.8164], ["Ca", 0.7768, 0.131, 0.6586], ["Ca", 0.797, 0.272, 0.832], ["Ca", 0.6669, 0.0249, 0.8109], ["O", 0.7256, 0.5426, 0.9628], ["Ca", 0.8412, 0.5411, 0.6308], ["O", 0.4466, 0.4804, 0.4358], ["O", 0.7931, 0.9555, 0.9636], ["O", 0.438, 0.9207, 0.5462], ["N", 0.0933, 0.7205, 0.6748], ["Ga", 0.811, 0.8129, 0.8661], ["O", 0.1267, 0.0646, 0.7835], ["O", 0.7597, 0.4803, 0.8365], ["O", 0.1265, 0.133, 0.4067], ["Ca", 0.2686, 0.4393, 0.4731], ["Ga", 0.3369, 0.2861, 0.9478], ["O", 0.0149, 0.1717, 0.9618], ["Ca", 0.4345, 0.2396, 0.7794], ["O", 0.4717, 0.3468, 0.6053], ["Ga", 0.6426, 0.3419, 0.6096], ["Ga", 0.2322, 0.8182, 0.676], ["Ga", 0.1291, 0.2512, 0.5397], ["O", 0.2524, 0.5627, 0.6152], ["Ca", 0.1867, 0.4984, 0.7534], ["Ca", 0.422, 0.0299, 0.4965], ["O", 0.4888, 0.3943, 0.8204], ["Ca", 0.2145, 0.5033, 0.9094], ["O", 0.7297, 0.7128, 0.8979], ["O", 0.6955, 0.327, 0.6604], ["O", 0.274, 0.8306, 0.6248], ["O", 0.7538, 0.5199, 0.7475], ["Ga", 0.3035, 0.3418, 0.6978], ["Ca", 0.5357, 0.0847, 0.7084], ["Ca", 0.2683, 0.9688, 0.5769], ["O", 0.5178, 0.7121, 0.959], ["O", 0.373, 0.0578, 0.7522], ["O", 0.6576, 0.5022, 0.5974], ["O", 0.1868, 0.9371, 0.9474], ["Ca", 0.5716, 0.029, 0.5933], ["O", 0.4752, 0.94, 0.4416], ["O", 0.9088, 0.6707, 0.5881], ["Ca", 0.0535, 0.7092, 0.89], ["Ca", 0.4992, 0.2971, 0.4604], ["Ca", 0.0174, 0.2882, 0.9085], ["O", 0.9624, 0.237, 0.5437], ["O", 0.6278, 0.0072, 0.6543], ["O", 0.9622, 0.1961, 0.6302]]}, "definitions": "The barrier for holes is the channel's valence edge less the insulator's, and that for electrons is the insulator's conduction edge less the channel's. By our own rule, the glass's valence edge passes over one filled level for every 20 anions, which in oxides usually puts it 0.2 to 0.7 eV under the highest, and with nitrogen can put it further. Its conduction edge passes over up to as many empty levels that are spread over fewer than ten atoms.", "run_times": ["r²SCAN and HSE06 on the channel's crystal in our DFT code (8 atoms): 44 s on 16 vCPUs (Intel Xeon).", "melt, quench and vibrations of the glass with PET-MAD, 6 runs (113 atoms): 1,853 to 2,839 s each on 4 vCPUs (AMD EPYC).", "r²SCAN relaxation of the glass in our DFT code, 6 runs (113 atoms): 197 to 545 s each on 16 vCPUs (AMD EPYC).", "levels of the glass in our DFT code, once with HSE06 and twice with dielectric-dependent PBE0, 6 runs (113 atoms): 411 to 790 s each on 16 vCPUs (AMD EPYC, Intel Xeon).", "melt and quench of the insulator on the channel with PET-MAD, 10 runs (250 atoms): 606 to 1,412 s each on 16 vCPUs (AMD EPYC, Intel Xeon).", "r²SCAN relaxation of the stack in our DFT code, 10 runs (250 atoms): 272 to 870 s each on 16 vCPUs (AMD EPYC)."]}